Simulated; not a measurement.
{"formula": "CsPuVS4", "space_group": "P2_1/m", "property": "magnetic ground state among collinear orders", "method": {"name": "r²SCAN+rVV10", "program": "dft", "known_error": "On compounds of Ce, Yb and the actinides in our tests, it told rightly whether a magnet has a net moment or is an antiferromagnet in 29 of 41, and gave moments to 30 of 43 that have no magnetic order."}, "notes": ["The moments are spins alone, and a site's is that within a sphere whose radius is about 0.4 of its atom's shortest bond.", "A label such as S1 counts that element's sites, in the structure's order.", "The values with spin–orbit coupling rest on a further run, with no atom moved and the spins started along c. All the others leave it out. A small change in an actinide's spin doesn't show that the coupling matters little.", "The polarisation is averaged over about 0.1 eV.", "A partly filled 5f shell has several states in r²SCAN, and a calculation can end in one that is up to 0.1 eV per atom above the lowest, with another gap and another ranking of the magnetic orders.", "The moments on plutonium are the spins alone, without the orbital moment, which opposes the spin and is usually as large or larger. The real moments on plutonium, and their order, may be quite different, or they may vanish. With five 5f electrons plutonium's real moment is about 1 μB at most, and with six it is zero, so a larger spin here doesn't mean a larger real moment.", "Without a U, r²SCAN+rVV10 can turn an insulating sulfide or selenide with moments into a metal, as r²SCAN did GaV₄S₈ in our tests, though most such metals had no gap in HSE06 either.", "r²SCAN+rVV10 can give a metal moments that are too large, or that the real one lacks, and can choose the wrong order."], "caution": "Some of these results are doubtful; see the notes after them.", "structure": {"cell": {"a": 6.484, "b": 6.56, "c": 9.431, "beta": 109.2}, "sites": [["Cs", "2e", 0.2309, 0.25, 0.4396], ["Pu", "2e", 0.2674, 0.25, 0.9551], ["V", "2e", 0.7153, 0.25, 0.8332], ["S", "2e", 0.9195, 0.25, 0.689], ["S", "2e", 0.9198, 0.25, 0.0684], ["S", "4f", 0.4864, 0.5063, 0.7979]], "relaxed_in": "r²SCAN+rVV10", "starting_structure": "a calculated one from the Alexandria database"}, "values": {"magnetic_order": "ferromagnetic", "kind_of_order_is_decided_in_this_method": false, "net_moment_μB_per_formula_unit": 6.0, "magnetisation_T": 0.37, "site_moments_μB": {"Pu": 4.76, "V": 0.89, "S1": -0.07, "S2": -0.06, "S3": -0.06}, "spin_polarisation_at_fermi_level_percent": 100, "whole_band_gap_of_the_insulating_spin_eV": 2.66, "with_spin_orbit": {"sizes_of_spin_moments_μB": {"Pu": 4.53, "V": 0.93}, "net_spin_moment_μB_per_formula_unit": 5.84}, "without_it_on_the_same_k_points": {"sizes_of_spin_moments_μB": {"Pu": 4.76, "V": 0.89}, "net_spin_moment_μB_per_formula_unit": 6.0}, "list_of_orders": [{"order": "parallel spins", "energy_meV_per_magnetic_atom": 0}, {"order": "spins opposed in none of the Pu–V pairs at 3.46 Å, none at 3.82 Å, none of the Pu–Pu pairs at 6.56 Å and all of the V–V pairs at 6.82 Å", "energy_meV_per_magnetic_atom": 0.2}, {"order": "spins opposed in none of the Pu–V pairs at 3.46 Å, half at 3.82 Å, all of the Pu–Pu pairs at 6.56 Å and half of the V–V pairs at 6.82 Å", "energy_meV_per_magnetic_atom": 14.3}, {"order": "Pu opposed to V (spins opposed in all of the Pu–V pairs at 3.46 Å, all at 3.82 Å, none of the Pu–Pu pairs at 6.56 Å and none of the V–V pairs at 6.82 Å) (0.7 μB on V)", "energy_meV_per_magnetic_atom": 117}]}, "ground_state": {"method": "r²SCAN+rVV10", "program": "dft", "energy_above_hull_meV_per_atom": 57}, "notes_on_the_results": {"notes": ["By their coarse meshes of k-points, the list's energies can be several meV off.", "The magnetic order is undecided, since the lowest states are too close to rank with confidence. One of them has opposed spins and no net moment, and the values are for another. The pairs that S bridges at over 140° are Pu–S–Pu at 6.56 Å (141°).", "This is the lowest state found from 20 collinear starts. The list's distances and energies, per Pu or V atom, are from rougher runs with fewer k-points, on the structure relaxed from parallel spins. With the full k-points, and relaxed only where that promised a gain, the best other state lies 0.2 meV per Pu or V atom higher. The list leaves out further states, from +19.6 up.", "It is a half-metal, with its gap in the minority spin. r²SCAN puts the filled 5f levels of plutonium too high and the empty ones too low, which can close a gap, and then makes its magnetic order and spin polarisation unreliable."]}}